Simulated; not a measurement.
{"formula": "C2H10AlN", "space_group": "P2_1/c", "property": "effective masses", "method": {"name": "r²SCAN+rVV10 without spin–orbit coupling or phonons, as the bare bands' conductivity masses, averaged over each edge's carriers at 300 K", "program": "The DFT code and BoltzTraP2 26.3.1"}, "notes": ["A carrier's mass is the harmonic mean over directions.", "The distance to the next band is the least at one k-point, among the states within 0.1 eV of the edge.", "The remaining notes are on the crystal's structure and ground state.", "In a crystal of molecules, the gap in r²SCAN+rVV10 was typically 35 to 45% narrower than by G₀W₀ in our tests."], "caution": "Some of these results are doubtful; see the notes after them.", "values": {"electron_mass_mₑ": 1.5, "electron_masses_by_direction_mₑ": {"along b": 1.1, "at 10° from [10−1]": 1.7, "at 5° from [101]": 2.0}, "electron_density_of_states_mass_mₑ": 1.4, "effective_density_of_conduction_states_at_300_K_per_cm3": 4.1e+19, "conduction_bottom_at": "Γ", "distance_to_the_next_conduction_band_eV": 0.16, "hole_mass_mₑ": 3.2, "hole_masses_by_direction_mₑ": {"at 17° from c": 2.1, "along b": 3.1, "at 17° from the normal to the bc plane": 8.0}, "hole_density_of_states_mass_mₑ": 3.4, "effective_density_of_valence_states_at_300_K_per_cm3": 1.6e+20, "valence_top_at": "Γ", "distance_to_the_next_valence_band_eV": 0.09}, "structure": {"cell": {"a": 8.412, "b": 5.659, "c": 10.906, "beta": 104.49}, "sites": [["N", "4e", 0.2287, 0.1789, 0.3276], ["H", "4e", -0.0004, 0.187, 0.4571], ["H", "4e", 0.0608, 0.7276, 0.8362], ["H", "4e", 0.1281, 0.2545, 0.2667], ["H", "4e", 0.2674, 0.0376, 0.9566], ["H", "4e", 0.2342, 0.5882, 0.694], ["H", "4e", 0.2907, 0.5656, 0.0534], ["H", "4e", 0.3671, 0.0063, 0.8319], ["H", "4e", 0.3622, 0.1599, 0.1867], ["H", "4e", 0.4443, 0.2112, 0.9566], ["H", "4e", 0.4208, 0.5467, 0.8125], ["Al", "4e", 0.1273, 0.5274, 0.9412], ["C", "4e", 0.3332, 0.3683, 0.3974], ["C", "4e", 0.3165, 0.0426, 0.2499]], "relaxed_in": "r²SCAN+rVV10", "starting_structure": "a measured one from the Crystallography Open Database"}, "ground_state": {"method": "r²SCAN+rVV10", "program": "dft", "energy_above_hull_meV_per_atom": 267, "magnetic_order": "none"}, "notes_on_the_results": {"notes": ["The remaining notes are on the crystal's structure and ground state.", "Its volume ends 8% smaller and its cell's b ends 6% shorter than in the measured structure from which it began. The calculation leaves out thermal and zero-point expansion."], "on_the_method": {"known_error": "We have no test on crystals of molecules or on bands as narrow as its holes', whose masses depend strongly on the functional, and whose real carriers often hop as small polarons."}}, "run_times": {"this_property": ["r²SCAN+rVV10 single point with band energies, 6 runs (56 atoms, 24 k-points): from 9 s (bands at 35 k-points) to 25 s (bands at 320 k-points) on 16 vCPUs (AMD EPYC), summing to 1.8 min.", "BoltzTraP2, band interpolation and Boltzmann transport (56 atoms, 7 bands, 521 irreducible k-points): 14 s on 4 vCPUs (AMD EPYC).", "Together these used 30 vCPU-minutes."]}}